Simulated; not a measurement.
{"formula": "RbLiSO4", "space_group": "P2_1/c", "property": "large polarons", "method": {"name": "r²SCAN, by Fröhlich's model and Feynman's solution of it, from the band masses, the Born charges and the vibrations at Γ", "program": "dft", "known_error": "In our tests on six simple semiconductors and halides, the electrons' coupling lay within 20% of the value that follows from measurements in five (listed by Devreese, arXiv:cond-mat/0004497) and was half of it in CuCl (whose measured phonon we took from memory), and holes, edges of d or f bands and compounds of Pb, Bi or Po weren't tested."}, "notes": ["Masses are in electron masses, at the polar phonons' energy from each band edge, and α is the Fröhlich coupling. The model leaves out short-range forces, which can trap a carrier whatever its α.", "Here k is in the reciprocal vectors of the cell that is given.", "The remaining notes are on the crystal's structure and ground state.", "The gap in r²SCAN is typically 20 to 30% too narrow, by our tests."], "caution": "Some of these results are doubtful; see the notes after them.", "values": {"electron_frohlich_coupling": 4.6, "electron_polaron_binding_meV": 180, "electron_polaron_mass_m_e": 1.8, "hole_frohlich_coupling": 20.1, "hole_polaron_binding_meV": null, "hole_polaron_mass_m_e": null, "mean_longitudinal_polar_phonon_meV": 37}, "structure": {"cell": {"a": 5.278, "b": 8.757, "c": 10.483, "beta": 119.88}, "sites": [["Rb", "4e", 0.0035, 0.0054, 0.2705], ["Li", "4e", 0.3343, 0.6804, 0.591], ["S", "4e", 0.3293, 0.2051, 0.076], ["O", "4e", 0.0444, 0.2353, 0.5503], ["O", "4e", 0.335, 0.0375, 0.0908], ["O", "4e", 0.3673, 0.2476, 0.9495], ["O", "4e", 0.4295, 0.7279, 0.788]], "relaxed_in": "r²SCAN", "starting_structure": "a measured one from the Crystallography Open Database"}, "ground_state": {"method": "r²SCAN", "program": "dft", "energy_above_hull_meV_per_atom": 0, "magnetic_order": "none"}, "notes_on_the_results": {"notes": ["ε∞ is 2.22 and ε₀ is 5.82, and 1/ε∞ − 1/ε₀, as a mean over directions, is 0.279. The longitudinal polar modes that screen most lie between 12 and 148 meV. One mean stands for them only roughly.", "Electrons, at Γ: the conductivity mass is 0.57, and α uses ⟨√m⟩² = 0.57. Summed over the polar modes, α is 4.60, and with a mean phonon of 37 meV the length √(ħ/2mω) is 13.5 Å. The polaron is bound by 180 meV, and its mass is 1.8.", "Holes, at the zone-boundary point k = (0.5, 0, 0): the conductivity mass is 10, and α uses ⟨√m⟩² = 11. Summed over the polar modes, α is 20.15, and with a mean phonon of 36 meV the length √(ħ/2mω) is 3.1 Å. The polaron is bound by 1670 meV, and its mass is 39000. The polaron's binding and mass count as no value, since so strongly coupled a carrier may well trap itself and hop, which a large polaron's model doesn't describe."]}, "run_times": {"this_property": ["r²SCAN DFPT Γ-point phonons, permittivity and Born charges with their ground state (28 atoms, 24 k-points, further k-points of its own for the field's response): 55 s on 16 vCPUs (AMD EPYC).", "r²SCAN single point with band energies, 2 runs (28 atoms, 24 k-points, bands at 105 k-points): 20 to 23 s each on 16 vCPUs (AMD EPYC).", "Together these used 26 vCPU-minutes."]}}